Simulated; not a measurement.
{"formula": "TiS2", "space_group": "R-3m", "property": "Seebeck coefficient against doping and temperature", "of": {"carriers": "holes"}, "method": {"name": "Boltzmann equation at a constant relaxation time, on r²SCAN's bands with spin–orbit coupling and without rVV10", "program": "The DFT code and BoltzTraP2 26.3.1", "known_error": "In our tests on six undoped semimetals at 300 K, it had the wrong sign in four, and missed the measured coefficients by 9 to 177 μV/K. In later tests with the DFT code on ScAs and WSi₂, whose bands overlap by over 1 eV, it had the right signs, and missed their small coefficients by up to 7 μV/K. In our tests on 18 doped crystals with gaps under 1 eV in r²SCAN, it missed 76 measured coefficients by 24 μV/K in the median, and nine in ten by under 100."}, "notes": ["BoltzTraP2 interpolated the bands from 546 k-points that symmetry leaves distinct, and misses further points near the edges by about 1 meV.", "The undoped values hang on the gap, and the coefficient above all on the assumption that electrons and holes have the same relaxation time.", "Each mass is that of one parabolic band with as many holes and the same conductivity or Seebeck coefficient. Those are of the holes alone, and count the undoped crystal's own among them.", "While one sign of carrier conducts, the coefficient depends on how the relaxation time changes with energy, and not on its length. The second set of values has scattering in proportion to the density of states, which in doped crystals missed measurements by more, nearly always falling short, and sometimes had the wrong sign.", "The highest power factor is sought among the dopings of 10¹⁷ to 10²¹ per cm³ that give the coefficient the carriers' own sign, and leave the Fermi level within 0.5 eV of the gap.", "Doping only moves the Fermi level in the static crystal's bands, which is crude at 10²¹ per cm³. Phonon drag and polarons are left out, and whether the crystal can be so doped or so heated isn't calculated."], "caution": "Some of these results are doubtful; see the notes after them.", "values": {"net_doping_per_cm3": [1e+18, 1e+19, 1e+20, 1e+21], "seebeck_coefficient_microvolt_per_K": {"300 K": [188, 226, 104, 36], "600 K": [89, 124, 162, 64], "900 K": [68, 79, 140, 92]}, "seebeck_coefficient_with_scattering_by_density_of_states_microvolt_per_K": {"300 K": [241, 146, 51, -33], "600 K": [161, 157, 102, -11], "900 K": [133, 133, 117, 13]}, "seebeck_coefficient_by_axis_microvolt_per_K": {"a": {"300 K": [203, 228, 105, 25], "600 K": [101, 133, 161, 50], "900 K": [71, 81, 136, 76]}, "c": {"300 K": [-258, 126, 61, 174], "600 K": [-233, -193, 216, 202], "900 K": [14, 35, 229, 213]}}, "conductivity_over_relaxation_time_1e18_per_ohm_m_s": {"300 K": [0.33, 1.1, 9.7, 65], "600 K": [3.1, 3.3, 9.3, 62], "900 K": [8.6, 8.8, 12, 58]}, "conductivity_over_relaxation_time_by_axis_1e18_per_ohm_m_s": {"a": {"300 K": [0.47, 1.7, 14, 90], "600 K": [4.4, 4.9, 14, 84], "900 K": [12, 13, 17, 77]}, "c": {"300 K": [0.032, 0.048, 0.24, 14], "600 K": [0.34, 0.3, 0.35, 18], "900 K": [1.2, 1.1, 1.3, 20]}}, "undoped_seebeck_coefficient_microvolt_per_K": {"300 K": 127, "600 K": 84, "900 K": 67}, "undoped_seebeck_coefficient_with_scattering_by_density_of_states_microvolt_per_K": {"300 K": 251, "600 K": 161, "900 K": 134}, "undoped_seebeck_coefficient_by_axis_microvolt_per_K": {"a": {"300 K": 147, "600 K": 97, "900 K": 70}, "c": {"300 K": -330, "600 K": -236, "900 K": 12}}, "undoped_conductivity_over_relaxation_time_1e18_per_ohm_m_s": {"300 K": 0.28, "600 K": 3.0, "900 K": 8.6}, "undoped_conductivity_over_relaxation_time_by_axis_1e18_per_ohm_m_s": {"a": {"300 K": 0.4, "600 K": 4.4, "900 K": 12}, "c": {"300 K": 0.036, "600 K": 0.34, "900 K": 1.2}}, "undoped_carriers_of_each_sign_per_cm3": {"300 K": 1.8e+18, "600 K": 2.3e+19, "900 K": 7.5e+19}, "fermi_level_below_the_valence_band_top_eV": {"300 K": [-0.03, 0.01, 0.12, 0.38], "600 K": [-0.01, 0.0, 0.09, 0.36], "900 K": [0.01, 0.02, 0.07, 0.34]}, "conductivity_mass_in_electron_masses": {"300 K": [0.25, 0.26, 0.29, 0.44], "600 K": [0.3, 0.3, 0.32, 0.46], "900 K": [0.35, 0.35, 0.36, 0.49]}, "seebeck_mass_in_electron_masses": {"300 K": [0.57, 0.61, 0.81, 1.2], "600 K": [0.77, 0.77, 0.82, 1.1], "900 K": [0.86, 0.87, 0.88, 1.1]}, "highest_power_factor_over_relaxation_time_1e10_W_per_m_K2_s": {"300 K": 10, "600 K": 27, "900 K": 49}, "doping_at_that_power_factor_per_cm3": {"300 K": 1e+20, "600 K": 2e+20, "900 K": 7e+20}, "seebeck_coefficient_at_that_power_factor_microvolt_per_K": {"300 K": 106, "600 K": 125, "900 K": 103}, "gap_of_these_bands_eV": 0.14}, "structure": {"cell": {"a": 3.41, "c": 18.91}, "sites": [["Ti", "3a", 0, 0, 0], ["S", "6c", 0, 0, 0.4076]], "relaxed_in": "r²SCAN+rVV10", "starting_structure": "a calculated one from the Materials Project"}, "ground_state": {"method": "r²SCAN+rVV10", "program": "dft", "energy_above_hull_meV_per_atom": 27, "magnetic_order": "none"}, "notes_on_the_results": {"notes": ["The undoped crystal's own electrons and holes change the coefficient by 10 μV/K or more up to 10¹⁹ per cm³ at 300 K, up to 10²⁰ at 600 K and up to 10²⁰ at 900 K, and the second set's often at heavier doping and lower temperature too. Those values hang on the gap, and on giving electrons and holes the same relaxation time. r²SCAN usually makes a gap too narrow. HSE06 gives these bands a gap of 0.61 eV.", "The bands have a gap of 0.14 eV, against a gap of 0.17 eV without spin–orbit coupling. A narrow gap or an overlap can change much with the method, and these results with it.", "Within 0.3 eV of their top, the valence bands have maxima at the zone-boundary point k = (0, 0, 1.5) (one valley) and at the zone-boundary point k = (0, 0, 1.5) (one valley, 0.07 eV lower). Here k is in the reciprocal axes of the conventional cell. Valleys with a barrier of under 15 meV between them count as one.", "The values without an axis are for grains of all orientations side by side. It can conduct under 5% as well along c as it does at best, so the coefficient there is of little use, and a few carriers of the other sign can set it.", "The remaining notes are on the crystal's structure and ground state.", "The crystal's relaxation moved far from the starting structure.", "The crystal lies 27 meV per atom above another structure of this formula, one from the Materials Project in space group P-3m1.", "In r²SCAN+rVV10, a gap as narrow as this crystal's is often half the real one, or less."]}, "run_times": {"this_property": ["r²SCAN single point, 2 runs (3 atoms): 5 s (196 k-points) and 6 s (722 k-points) on 4 vCPUs (AMD EPYC).", "r²SCAN single point with band energies, 2 runs (3 atoms, 432 k-points): 5 s (bands at 8 k-points) and 7 s (bands at 214 k-points) on 4 vCPUs (AMD EPYC).", "r²SCAN+SOC single point with band energies, 2 runs (3 atoms, 338 k-points): 8 s (bands at 28 k-points) and 10 s (bands at 80 k-points) on 4 vCPUs (AMD EPYC).", "r²SCAN+SOC single point with band energies, 2 runs (3 atoms, 338 k-points): 5 s (bands at 251 k-points) and 8 s (bands at 227 k-points) on 16 vCPUs (AMD EPYC).", "BoltzTraP2, band interpolation and Boltzmann transport (3 atoms, 6 bands, 546 irreducible k-points): 35 s on 4 vCPUs (AMD EPYC).", "BoltzTraP2, band interpolation and search for valleys (3 atoms, 6 bands, 546 irreducible k-points): 30 s on 4 vCPUs (AMD EPYC).", "Together these used 11 vCPU-minutes."]}}